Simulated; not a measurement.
{"formula": "CuGa2Cl8", "space_group": "P2_1/c", "property": "a calculation that gave no result", "of": {"calculation": "magnetocrystalline anisotropy", "settings": {"functional": "r2SCAN", "self-consistent": false}}, "method": {"name": "magnetocrystalline anisotropy, for the crystal as relaxed in r²SCAN+U+rVV10 (U = 3 eV on Cu)", "program": "dft"}, "notes": ["The remaining notes are on the crystal's structure and ground state.", "In our tests on five chlorides and bromides, the gap in r²SCAN with a U was up to 1.5 eV too narrow.", "r²SCAN+U+rVV10 can choose the wrong magnetic order, or give one to a crystal that really has none."], "caution": "The crystal's structure or ground state is in some doubt; see the notes after the results.", "structure": {"cell": {"a": 6.352, "b": 7.347, "c": 11.996, "beta": 93.04}, "sites": [["Cu", "2a", 0, 0, 0], ["Ga", "4e", 0.1891, 0.2371, 0.6919], ["Cl", "4e", 0.1332, 0.7314, 0.3936], ["Cl", "4e", 0.1717, 0.2265, 0.3692], ["Cl", "4e", 0.3048, 0.0044, 0.1145], ["Cl", "4e", 0.3539, 0.006, 0.6369]], "relaxed_in": "r²SCAN+U+rVV10 (U = 3 eV on Cu)", "starting_structure": "a measured one from the Crystallography Open Database"}, "ground_state": {"method": "r²SCAN+U+rVV10", "program": "dft", "energy_above_hull_meV_per_atom": 0, "magnetic_order": "ferromagnetic", "kind_of_order_is_decided_in_this_method": false}, "notes_on_the_results": {"notes": ["The anisotropy is not settled, since second variation comes out unstable, and self-consistent runs alone aren't made for an order of so low a symmetry. The finest k-mesh has 16 points, with a smearing of 0.05 eV. An unstable response may be the method's fault, or the calculated collinear order may be no minimum.", "The remaining notes are on the crystal's structure and ground state.", "Its volume ends 6% smaller than in the measured structure from which it began. The calculation leaves out thermal and zero-point expansion.", "The magnetic order is undecided, since the lowest states are too close to rank with confidence."]}, "run_times": {"this_calculation": ["r²SCAN single point with force-theorem magnetic anisotropy, stopped by an error, 3 runs (22 atoms, 16 k-points, spin-polarised): 62 to 84 s each on 16 vCPUs, summing to 3.6 min.", "r²SCAN single point (22 atoms, 16 k-points, spin-polarised): 53 s on 4 vCPUs (AMD EPYC).", "pymatgen, Ewald sums of magnetic dipoles: 2 s on 4 vCPUs (Intel Xeon).", "Together these used 62 vCPU-minutes."]}}